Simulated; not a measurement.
{"formula": "CaHAsO4·H2O", "space_group": "Pbcn", "property": "point defect", "of": {"defect": "Si on As's site"}, "method": {"name": "r²SCAN+rVV10 supercell at one k-point, searched from several starting structures in PBEsol, relaxed in VASP, given its energies by single points in our DFT code, corrected for its size, and set against HSE06's band edges", "program": "VASP 6.6.1 for the supercells' structures, with our DFT code for their energies, our DFT code for the band edges and the permittivity, and pydefect 0.10.1 for the correction", "known_error": "Twenty-four acceptors' levels were 0.26 eV from measured ones on average, and mostly too deep; formation energies were 0.5 eV off for Schottky and Frenkel pairs, nearly all in halides, and a like calculation of neutral oxygen vacancies was 0.8 eV off. All those tests but the oxygen vacancies' had VASP's energies for the supercells, and not our DFT code's. The cells weren't relaxed again in our DFT code, which would usually change the energies only slightly. A capture's relaxation and emission peak are more sensitive to that."}, "notes": ["Charges from +1 to −1 were calculated, in a supercell of 160 atoms whose images lie 10.5 Å apart. There, at one mean-value k-point, away from Γ, VASP relaxed ten defect structures with PBEsol, and then, with r²SCAN+rVV10, the best at each charge that the defect held. A relaxation stops, often at its first step in the second functional, once it is predicted to gain under 4 meV more in the first or 8 meV in the second, and that gain is counted. One that runs out of steps may have up to 50 meV left. The size correction (after Kumagai and Oba) uses a static permittivity of 6.5 to 8.1 by axis.", "Each charge's spin was chosen at a k-point that splits degenerate levels, and in PBEsol unless another came close there, so a higher one may be the true one. Only the nearest neighbours are listed, so longer bonds may be left out. HSE06 often makes so wide a gap too narrow, by a few tenths of an eV or, in the widest, by over 2 eV, so levels may lie further from one edge or both than is given, and one just inside the true gap may be missed. The edges' error also passes into the formation energies of charged states, and of those with a shallow or localised carrier.", "The remaining notes are on the crystal's structure and ground state.", "The gap in r²SCAN+rVV10 is typically 20 to 30% too narrow, by our tests."], "caution": "Some of these results are doubtful; see the notes after them.", "structure": {"cell": {"a": 6.877, "b": 7.885, "c": 15.766}, "sites": [["Ca", "8d", 0.1238, 0.1844, 0.0459], ["H", "8d", 0.0841, 0.1254, 0.6498], ["H", "8d", 0.172, 0.0126, 0.2137], ["H", "8d", 0.1857, 0.236, 0.3118], ["As", "8d", 0.1258, 0.4393, 0.8875], ["O", "8d", 0.0438, 0.303, 0.577], ["O", "8d", 0.0448, 0.3677, 0.364], ["O", "8d", 0.1074, 0.0051, 0.6595], ["O", "8d", 0.2037, 0.0626, 0.465], ["O", "8d", 0.2181, 0.3533, 0.7943]], "relaxed_in": "r²SCAN+rVV10", "starting_structure": "a measured one from the Crystallography Open Database"}, "values": {"host_band_gap_eV": 6.28, "stable_charges": [0, -1], "further_charges_may_be_stable": true, "transition_levels": [{"charges": "0/-1", "above_valence_band_eV": 1.52, "below_conduction_band_eV": 4.75}], "formation_energy_with_fermi_level_at_valence_band_top_eV": {"0": 2.41, "-1": 3.94}, "formation_energy_with_fermi_level_in_mid_gap_eV": 0.8, "growth_for_these_energies": {"favours_the_defect": "most", "chemical_potentials_from_elements_at_0_K_eV": {"Si": -6.96, "As": -2.4}, "in_equilibrium_with": ["O₂ gas at 1000 K and 1 bar", "solid H₂O from the Materials Project", "solid CaAs₂O₆ from the Materials Project", "solid Ca₅(AsO₄)₃(OH) from the Materials Project", "solid SiO₂ from the Materials Project"]}, "unpaired_electrons": {"0": 1, "-1": 0}, "capture_of_a_carrier": {"charge_before": 0, "captures": "electron", "zero_phonon_line_eV": 4.75, "relaxation_energy_eV": 1.36, "mean_phonon_energy_meV": 87, "huang_rhys_factor": 15.7, "classical_barrier_to_nonradiative_capture_eV": 2.12, "emission_peak_if_radiative_eV": 3.39, "emission_width_at_300_K_eV": 0.84}}, "ground_state": {"method": "r²SCAN+rVV10", "program": "our DFT code", "energy_above_hull_meV_per_atom": 5, "magnetic_order": "none"}, "notes_on_the_results": {"notes": ["Aligned by the mean electrostatic potential, HSE06's valence-band top lies 0.81 eV below r²SCAN+rVV10's, and its conduction-band bottom 0.51 eV above r²SCAN+rVV10's, whose gap is 4.95 eV with the supercell's settings. Unless it is said below, a deep level stays put while those edges move, so its depth changes by that edge's shift.", "The formation energies and levels are from single points in our DFT code with r²SCAN+rVV10, at the same k-point, on the structures that VASP relaxed: the perfect cell's and the defect's at charges of +1, 0 and −1. The elements' energies are our DFT code's too, as the chemical potentials are. The structures, the spins, the orbitals that decide which states count and the relaxation that follows a capture are VASP's. So are r²SCAN's own gap and band edges above, and the energy by which the perfect crystal traps a carrier, which therefore compares only roughly with the energies here.", "At a charge of −1, it has 4 O at 1.61 to 1.66 Å, where As had 4 O at 1.66 to 1.74 Å. At a charge of 0, with one unpaired electron and 84% of the atoms' spin on two O, it has 4 O at 1.62 to 1.65 Å, where As had 4 O at 1.66 to 1.74 Å. At a charge of +1, with two unpaired electrons and 66% of the atoms' spin on three O, it has 4 O at 1.60 to 1.65 Å, where As had 4 O at 1.66 to 1.74 Å.", "These energies put the crystal 5 meV per atom above its competing phases of other formulas, which is within the functional's error, so it is taken as level with them, which narrows the chemical potentials' range or fixes them.", "At a charge of 0 the defect can capture an electron from the conduction-band bottom, which frees 4.75 eV. The atoms then move, by 3.0 amu^½ Å in mass-weighted distance, and give 1.36 eV to phonons, so the emission peaks at 3.39 eV. Of that relaxation, 0.35 eV is the correction for the cell's size, mostly for the ions' polarisation beyond it. The motion and its forces are only those within the cell. By the forces that set off that motion, the phonons' mean energy is 87 meV, and so the Huang–Rhys factor is 16. That makes the band 0.81 eV wide at half its height in the cold, and 0.84 eV at 300 K. The two states' parabolas cross 2.1 eV up, which is the classical barrier to capture without light. Any error in HSE06's gap passes into these energies. Stiff modes rule the phonons' mean energy, so the Huang–Rhys factor is a lower bound. The electron is taken from its band's edge, though by this method it first traps itself in this crystal, by 1.30 eV, which would lower the zero-phonon line by as much. In our tests in GaN, this method's emission peaks were 0.15 to 0.9 eV too low.", "At a charge of +1, but for the move of the valence-band top to HSE06's, holes are bound hardly more deeply than in the perfect crystal, if at all, and may lie on the host. So that charge isn't counted. Whether a charge more positive than 0 is stable isn't known, since that turns on an energy that this method can't give.", "These numbers aren't settled, and are only for information. With the Fermi level at the valence-band top, the formation energy came out at 1.56 eV at a charge of +1. Counted from the valence-band top, the runs put the level (+1/0) at 0.84 eV.", "H₂ and O₂ are taken as no richer than at 1000 K and 1 bar, and all else is at 0 K. With the Fermi level less than 2.34 eV below the conduction-band bottom its energy is below zero, so it would form until it had pushed the Fermi level back."]}, "run_times": {"this_property": ["Our DFT code, r²SCAN single point, 2 runs (80 atoms): 17 s (12 k-points) and 28 s (48 k-points) on 16 vCPUs (AMD EPYC).", "Our DFT code, r²SCAN single point with band energies, 3 runs (80 atoms): from 13 s (30 k-points, bands at 4 k-points) to 34 s (12 k-points, bands at 22 k-points) on 16 vCPUs (AMD EPYC), summing to 66 s.", "Our DFT code, HSE06 single point with band energies (80 atoms, 8 k-points, bands at 1 k-point): 3.0 min on 32 vCPUs (AMD EPYC).", "Our DFT code, r²SCAN DFPT Γ-point phonons, permittivity and Born charges with their ground state (80 atoms, 12 k-points, further k-points of its own for the field's response): 3.4 min on 16 vCPUs (AMD EPYC).", "pydefect, finite-size charge corrections, 11 runs: 2 to 3 s each on 4 vCPUs (AMD EPYC), summing to 25 s.", "Our DFT code, r²SCAN+rVV10 single point, 4 runs (160 atoms, 1 k-point): from 92 s (charged cell) to 14 min (spin-polarised) on 4 vCPUs (Intel Xeon), summing to 24 min.", "Our DFT code, r²SCAN+rVV10 single point with band energies (80 atoms, 30 k-points, bands at 4 k-points): 2.2 min on 4 vCPUs (Intel Xeon).", "Its runs, timed or not, include those on the perfect crystal, and any on an element, but not those behind its hull of competing phases."]}}